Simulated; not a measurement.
{"formula": "MnGaF5", "space_group": "Immm", "property": "band gap and magnetic moments under pressure", "method": {"name": "r²SCAN+U (U = 1.7 eV on Mn), from cells of slightly less and more volume with the shape and atoms relaxed, at 0 K", "program": "dft", "known_error": "In our tests of r²SCAN on nine mostly stiff crystals without moments, the gap's dE/d ln V was on average 1.0 eV from the measured one and its dE/dP 7 meV per GPa, though a soft crystal's error per GPa can be many times that, and those tests say nothing of a magnet's slopes."}, "notes": ["The remaining notes are on the crystal's structure and ground state.", "In our tests on five chlorides and bromides, the gap in r²SCAN with a U was up to 1.5 eV too narrow. We have tested no fluoride, whose gap may be several eV too narrow.", "r²SCAN+U can choose the wrong magnetic order, or give one to a crystal that really has none."], "caution": "Some of these results are doubtful; see the notes after them.", "structure": {"cell": {"a": 3.737, "b": 6.342, "c": 7.746}, "sites": [["Mn", "2a", 0, 0, 0], ["Ga", "2c", 0.5, 0.5, 0], ["F", "2d", 0.5, 0, 0.5], ["F", "4h", 0, 0.2992, 0.5], ["F", "4i", 0, 0, 0.2593]], "relaxed_in": "r²SCAN+U (U = 1.7 eV on Mn)", "starting_structure": "a guess, made by putting other elements into a known structure and scaling its cell"}, "values": {"gap_slope_with_pressure_meV_per_GPa": -6.8, "gap_slope_with_log_volume_eV": 0.66, "least_direct_gap_slope_with_log_volume_eV": 0.66, "log_moment_slope_with_log_volume": 0.04, "hydrostatic_bulk_modulus_GPa": 97.7}, "ground_state": {"method": "r²SCAN+U", "program": "dft", "energy_above_hull_meV_per_atom": 22, "band_gap_eV": 3.74, "magnetic_order": "antiferromagnetic"}, "notes_on_the_results": {"notes": ["With 2% less and more volume (steps of 0.02 in ln V), and the shape and atoms relaxed, in the same magnetic order, the pressure changes by +2.05 and −1.86 GPa, which is a bulk modulus of 97.7 GPa. Each 1% of volume changes a by 0.24%, b by 0.53% and c by 0.23%.", "The r²SCAN+U gap changes by −13 meV when squeezed and by +14 meV when stretched, so dE/d ln V is 0.66 eV and dE/dP is −6.8 meV per GPa.", "The gap stays direct, so the least direct gap has nearly the same slope.", "The integral of the spin density's size, which is 0.71 μB per atom, changes by −0.07% when squeezed and by +0.07% when stretched, so d ln m/d ln V is 0.04.", "Its elastic constants didn't settle whether the structure is mechanically stable, and these results are for it with its symmetry kept.", "A slope of under 1 eV in the volume is within the method's error, so even its sign is unsure.", "The remaining notes are on the crystal's structure and ground state.", "Another structure of this formula, one from Alexandria in space group C2/c, lies 12 meV per atom below the crystal."]}, "run_times": {"this_property": ["r²SCAN+U relaxation in a fixed cell, 7 runs (14 atoms, 243 k-points, spin-polarised): from 12 s (3 steps) to 17 s (4 steps) on 16 vCPUs (AMD EPYC), summing to 1.8 min.", "r²SCAN+U single point with band energies, 3 runs (14 atoms, 243 k-points, bands at 42 k-points, spin-polarised): 8 to 23 s each on 16 vCPUs, summing to 46 s.", "Together these used 40 vCPU-minutes."]}}